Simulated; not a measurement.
{"formula": "NaTlPuBr6", "space_group": "P-31c", "property": "Bader charges", "method": {"name": "r²SCAN+U (U = 1 eV on Pu), with Bader's analysis of the density", "program": "our DFT code", "known_error": "In our tests on over 100 crystals, our DFT code's and VASP's mean charges of an element differed by 0.01 e in the median, and by about 0.3 e at most, in perchlorates, where our DFT code's match a calculation with all the electrons."}, "notes": ["A Bader charge is not an oxidation state: in a salt it's usually smaller, and in an alloy it also counts how the atoms share the space.", "Our own script averages the atoms' charges, and gives any maximum of the density on a bond between two like atoms of a non-metal or metalloid to those atoms.", "The values leave out spin–orbit coupling.", "The remaining notes are on the crystal's structure and ground state.", "r²SCAN+U can choose the wrong magnetic order, or give one to a crystal that really has none."], "caution": "The crystal's structure or ground state is in some doubt; see the notes after the results.", "values": {"mean_charges_e": {"Na": 0.88, "Tl": 0.75, "Pu": 2.12, "Br": -0.62}, "mean_basin_volumes_Å3": {"Na": 9.8, "Tl": 34.3, "Pu": 19.3, "Br": 43.2}}, "structure": {"cell": {"a": 7.378, "c": 14.237}, "sites": [["Na", "2c", "1/3", "2/3", 0.25], ["Tl", "2b", 0, 0, 0], ["Pu", "2d", "2/3", "1/3", 0.25], ["Br", "12i", 0.0207, 0.3761, 0.6343]], "relaxed_in": "r²SCAN+U (U = 1 eV on Pu)", "starting_structure": "a calculated one from the Alexandria database"}, "ground_state": {"method": "r²SCAN+U", "program": "our DFT code", "energy_above_hull_meV_per_atom": 21, "magnetic_order": "ferromagnetic", "kind_of_order_is_decided_in_this_method": false}, "notes_on_the_results": {"notes": ["The basins leave out 4% of the cell, where the density is under 0.001 electrons per bohr³.", "The remaining notes are on the crystal's structure and ground state.", "The ground state's moments on plutonium are the spins alone, without the orbital moments that spin–orbit coupling brings. The real moments on plutonium, and their order, may be quite different, or they may vanish.", "The magnetic order is undecided, since the lowest states are too close to rank with confidence. The spins lie 7.4 Å or more apart and hardly couple, so they would be paramagnetic at all but the lowest temperatures.", "The gap depends on the order: in r²SCAN+U and on the same k-points, another state, with opposed spins and no net moment, has a gap that is 0.07 eV wider."]}, "run_times": {"this_property": ["Our DFT code, r²SCAN+U single point with Bader charges (18 atoms, 75 k-points, spin-polarised): 26 s on 16 vCPUs (AMD EPYC)."]}}